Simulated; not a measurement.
{"formula": "CsNi(CN)2Br", "space_group": "I4/mmm", "property": "lattice thermal conductivity", "of": {"temperature_K": 600}, "method": {"name": "the phonons' Boltzmann equation with three-phonon, four-phonon and isotope scattering but none by spins, and wave-like tunnelling between branches, on forces from r²SCAN", "program": "The DFT code, phono3py 4.13 and FourPhonon 1.3, with our own scripts for the force constants", "known_error": "In our tests near 300 K, some in PBEsol, crystals that were too anharmonic for this method or had imaginary modes came out at 0.3 to 4 times the measured value."}, "notes": ["The crystal is taken as perfectly ordered, and any mixing of its elements on one kind of site, as in a solid solution, would usually lower the conductivity, and greatly if their masses differ widely.", "Wavevectors q are in the reciprocal axes of the conventional cell.", "The remaining notes are on the crystal's structure and ground state.", "r²SCAN can choose the wrong magnetic order, or give one to a crystal that really has none."], "caution": "Some of these results are doubtful; see the notes after them.", "structure": {"cell": {"a": 7.124, "c": 11.552}, "sites": [["Cs", "4d", 0, 0.5, 0.25], ["Ni", "2a", 0, 0, 0], ["Ni", "2b", 0, 0, 0.5], ["C", "8h", 0.1827, 0.1827, 0], ["N", "8h", 0.2981, 0.2981, 0], ["Br", "4e", 0, 0, 0.2734]], "relaxed_in": "r²SCAN", "starting_structure": "a calculated one from the Open Quantum Materials Database"}, "values": {"conductivity_W_per_m_K": null}, "ground_state": {"method": "r²SCAN", "program": "dft", "energy_above_hull_meV_per_atom": 161, "magnetic_order": "antiferromagnetic"}, "notes_on_the_results": {"notes": ["Those differ slightly, which adds to the error of any difference between the runs, and can by itself fail a check.", "The conductivity isn't settled, since the calculation gives its phonons a mean width of 26.9% of their frequencies, counting none as over 100%, which is too wide for the method, whose limit is 8%. That width may be the method's error, since the crystal has stiff bonds, with phonons up to 2213 cm⁻¹, and where such bonds swing, as in a molecular ion, this method can overstate four-phonon scattering. Without four-phonon scattering, whose calculated rates are unsure once they are so high, the mean width would be 5.6%. The fitted force constants give no imaginary phonon.", "The solution itself came to 0.83 W/(m K), as a mean over directions. That and the figures below may be far off, and count as no values. In our tests, crystals that were too anharmonic mostly came out at 0.4 to 0.9 times their measured conductivities, but CuI at 4 times. The force constants were fitted to the forces in 38 randomly displaced supercells, with Born charges found by perturbation theory with PBEsol+U, on the crystal as relaxed in that, with a U of 6.2 eV on Ni.", "By direction, the solution came to 1.18 W/(m K) in the plane of a and b, and 0.14 along c.", "The forces are those of the antiferromagnetic state that was calculated, at 0 K. Its spins then have less symmetry than the crystal, so the fit averages the force constants over their domains, and misses the harmonic forces by 1.3%. Heat that the spins carry is left out, and so is their scattering of phonons. That scattering would lower the lattice's part, above all where the spins are disordered. In our test at 300 K, MnF₂, MnO and MnTe, and NiO and Fe₂O₃ with a U, came out at 0.7 to 1.4 times their measured conductivities, but Cr₂O₃ at 3.4 times.", "The heat capacity is 1.75 MJ/(m³ K). In displacements as large as classical thermal motion's, the cubic forces are 24% of the harmonic ones. The strongest bonds set that figure, which says little of a loosely held atom. Over all the modes, most of which carry little heat, the phonons' widths are on average 26.9% of their frequencies, and would be 5.6% without four-phonon scattering. Four-phonon collisions make 53% of the scattering of those that carry the heat.", "Half of the heat is carried by phonons below 133 cm⁻¹, and nine tenths below 216, in a spectrum that reaches 2213 and whose widest gap runs from 565 to 2177. Half is carried by free paths of over 1.1 nm, in modes that hold 6.4% of the heat capacity. Half is carried by phonons that are faster than 2.8 km/s, and half by those that live longer than 0.39 ps. These medians follow whichever modes still carry the heat, so more scattering can raise them. Those figures are of the mean over directions. In the worst one, half of the heat is carried by modes that hold 0.34% of the heat capacity, and the carriers' velocities have a median component that way of 1.1 km/s, and their lifetimes a median of 1.00 ps. In the best, those are 3.3%, 2.4 km/s and 0.38 ps.", "By frequency, 60% of the heat is carried below 150 cm⁻¹, and from there, in steps of 25 cm⁻¹, the shares are 14, 12, 6 and 6%, with 3% above 250. By branch, counted from the lowest at each wavevector, the first 6 carry 2, 3, 5, 3, 3 and 3%, and the other 36 together 80%.", "These are the 8 modes with the largest shares of the heat on this mesh of 490 wavevectors, each with its number of equivalent wavevectors, its frequency, speed and lifetime, and their joint share: branch 16 at q = (2/7, 1/7, 3/5), ×16, 133 cm⁻¹, 5.1 km/s, 0.69 ps, 2.4%; branch 16 at q = (2/7, 1/7, 2/5), ×16, 133 cm⁻¹, 5.2 km/s, 0.56 ps, 2.0%; branch 16 at q = (2/7, 1/7, 4/5), ×16, 134 cm⁻¹, 4.9 km/s, 0.63 ps, 1.9%; branch 16 at q = (2/7, 1/7, 1/5), ×16, 133 cm⁻¹, 5.2 km/s, 0.45 ps, 1.5%; branch 17 at q = (3/7, 1/7, 3/5), ×16, 157 cm⁻¹, 5.0 km/s, 0.37 ps, 1.2%; branch 18 at q = (3/7, 1/7, 3/5), ×16, 162 cm⁻¹, 4.6 km/s, 0.34 ps, 1.0%; branch 17 at q = (4/7, 1/7, 1/5), ×16, 157 cm⁻¹, 5.5 km/s, 0.22 ps, 0.9%; branch 20 at q = (2/7, 1/7, 1/5), ×16, 189 cm⁻¹, 5.7 km/s, 0.19 ps, 0.8%. The modes nearest Γ also stand for the longer waves that the mesh misses, so their shares, and those of the lowest frequencies, depend on the mesh. The four-phonon rates are sampled at random, so the lifetime and share of a mode that is scattered mostly that way can be far off.", "It would be 92% higher without four-phonon scattering, the same with one isotope of each element, and 1% lower by relaxation times, which treat every collision as resisting the flow. Tunnelling between modes gives 53% of it, or 0.44 W/(m K), which is left out of the shares of the heat above. In grains of 100 nm, whose walls scatter every phonon, it is 0.83 W/(m K), or 100% as much. That includes 0.44 W/(m K) of tunnelling, which was calculated again with the walls' scattering added to the modes' widths. Of the heat in those grains, tunnelling aside, half is carried below 133 cm⁻¹ and nine tenths below 216, and the lowest three branches carry 10%. With tunnelling, the conductivity within such a grain is 1.17 W/(m K) along a, 1.17 along b and 0.13 along c. Tunnelling isn't calculated again for the mean values without four-phonon scattering and with one isotope of each element, but is held at 0.44 W/(m K).", "By the fitted force constants, the lowest optical mode at Γ is 22 cm⁻¹, moving the atoms mostly along c, with 100% of its kinetic energy on Cs; and the lowest mode of the waves that double the cell, at q = (1/2, 1/2, 0), is 17 cm⁻¹, moving the atoms mostly along c, with 100% of its kinetic energy on Cs. Under 40 cm⁻¹ the fit can be off by tens of cm⁻¹, and can hide a weak instability. A mode can be low because its atoms are heavy, so these shares needn't show which atom is held most loosely.", "At 600 K its phonons are strongly damped. Heat then also shifts their frequencies, which is left out, and can change the value by a third or more. The widths and the four-phonon share may be too high, and the conductivity too low, since the crystal has stiff bonds, with phonons up to 2213 cm⁻¹, and where such bonds swing, as in a molecular ion, this method can overstate four-phonon scattering.", "A separate calculation of its harmonic spectrum, by frozen waves, found no imaginary mode at its own wavevectors.", "The remaining notes are on the crystal's structure and ground state.", "Without a U, the gap in r²SCAN of a compound with moments on an open d shell can be several times too narrow."]}, "run_times": {"this_property": ["Drawing of randomly displaced supercells: 1 s on 4 vCPUs (AMD EPYC).", "r²SCAN single point, 42 runs (spin-polarised): from 30 s (84 atoms, 6 k-points) to 2.2 min (140 atoms, 2×2×2 k-mesh) on 16 vCPUs (AMD EPYC), summing to 45 min.", "PBEsol+U single point, 2 runs (28 atoms, 25 k-points, spin-polarised): 28 to 31 s each on 4 vCPUs (AMD EPYC).", "PBEsol+U single point (28 atoms, 64 k-points, spin-polarised): 28 s on 16 vCPUs (AMD EPYC).", "PBEsol+U search for the lowest filling of the orbitals (28 atoms, 4 k-points, spin-polarised, light settings): 40 s on 4 vCPUs (AMD EPYC).", "PBEsol+U single point, 2 runs (28 atoms, 25 k-points, spin-polarised): 92 to 98 s each on 4 vCPUs (AMD EPYC).", "PBEsol+U single point, 2 runs (28 atoms, 25 k-points, spin-polarised): 2.5 to 3.5 min each on 16 vCPUs (AMD EPYC).", "PBEsol+U relaxation (28 atoms, 25 k-points, spin-polarised, 5 steps): 23 s on 16 vCPUs (AMD EPYC).", "PBEsol+U single point with band energies, 3 runs (28 atoms, 64 k-points, spin-polarised): from 25 s (bands at 22 k-points) to 46 s (bands at 56 k-points) on 16 vCPUs (AMD EPYC), summing to 1.8 min.", "PBEsol+U DFPT permittivity and Born charges with their ground state (28 atoms, 30 k-points, further k-points of its own for the field's response, spin-polarised): 2.5 min on 16 vCPUs (AMD EPYC).", "phono3py and FourPhonon, phonon Boltzmann transport with three-phonon scattering and randomly sampled four-phonon processes, after a fit of force constants to given forces (14 atoms, 490 three-phonon q-points): 2.9 min on 16 vCPUs (AMD EPYC).", "Together these used 16 vCPU-hours."]}}